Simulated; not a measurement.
{"formula": "LaAsS", "space_group": "Pnma", "property": "band gap", "method": {"name": "HSE06, without phonons or spin–orbit coupling", "program": "dft", "known_error": "In our tests HSE06 closed several narrow gaps, of up to 0.3 eV, and an optical one of 0.75 eV. A zero can also be false where the real crystal has a lower symmetry."}, "notes": ["The calculation keeps the crystal's symmetry, so it could miss a gap that needs orbitals or charges to order, or atoms to pair."], "caution": "The crystal's structure or ground state is in some doubt; see the notes after the results.", "values": {"band_gap_eV": 0.0}, "structure": {"cell": {"a": 17.788, "b": 3.972, "c": 4.08}, "sites": [["La", "4c", 0.1464, 0.25, 0.2299], ["As", "4c", 0.0025, 0.25, 0.6982], ["S", "4c", 0.3142, 0.25, 0.2328]], "relaxed_in": "r²SCAN", "starting_structure": "a calculated one from the Materials Project"}, "ground_state": {"method": "r²SCAN", "program": "dft", "energy_above_hull_meV_per_atom": 0, "band_gap_eV": 0.0, "magnetic_order": "none"}, "notes_on_the_results": {"notes": ["The bands touch, cross or nearly do, so any gap is under 0.05 eV.", "The band edges aren't followed once the gap has closed, so how far the bands overlap or have crossed is unknown.", "The remaining notes are on the crystal's structure and ground state.", "Learned potentials relaxed some other structures of this formula and put them higher, and DFT didn't calculate them, so one may still be lower.", "The ground state's bands, in r²SCAN, touch or overlap only slightly, and that functional can close a real gap."]}, "run_times": {"this_property": ["HSE06 single point with band energies, 5 runs (12 atoms, 50 k-points): from 2.5 min (bands at 4 k-points) to 14 min (bands at 15 k-points) on 16 vCPUs, summing to 34 min."]}}